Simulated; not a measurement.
{"formula": "AgTe5", "space_group": "Cmcm", "property": "band gap", "method": {"name": "HSE06, without phonons or spin–orbit coupling", "program": "dft", "known_error": "In our tests HSE06 closed several narrow gaps, of up to 0.3 eV, and an optical one of 0.75 eV. A zero can also be false where the real crystal has a lower symmetry."}, "notes": ["The calculation keeps the crystal's symmetry, so it could miss a gap that needs orbitals or charges to order, or atoms to pair."], "values": {"band_gap_eV": 0.0, "band_gap_with_spin_orbit_eV": null}, "structure": {"cell": {"a": 6.099, "b": 8.587, "c": 13.457}, "sites": [["Ag", "4c", 0, 0.1241, 0.25], ["Te", "4c", 0, 0.6183, 0.25], ["Te", "8f", 0, 0.1151, 0.5968], ["Te", "8f", 0, 0.3628, 0.0979]], "relaxed_in": "r²SCAN+rVV10", "starting_structure": "a calculated one from the Alexandria database"}, "ground_state": {"method": "r²SCAN+rVV10", "program": "dft", "energy_above_hull_meV_per_atom": 22, "band_gap_eV": 0.0, "band_gap_with_spin_orbit_eV": 0.0, "magnetic_order": "none"}, "notes_on_the_results": {"notes": ["HSE06 with spin–orbit coupling wasn't run, since so plain a metal would have no gap with it either."]}, "run_times": {"this_property": ["HSE06 single point with band energies (12 atoms, 50 k-points, bands at 13 k-points): 36 s on 16 vCPUs (AMD EPYC).", "HSE06 single point (12 atoms, 50 k-points): 36 s on 16 vCPUs (Intel Xeon).", "Together these used 19 vCPU-minutes."]}}